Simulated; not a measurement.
{"formula": "Au2Ga2Se3S", "space_group": "C2", "property": "effective masses", "method": {"name": "r²SCAN without spin–orbit coupling or phonons, as the bare bands' conductivity masses, averaged over each edge's carriers at 300 K", "program": "The DFT code and BoltzTraP2 26.3.1", "known_error": "In our tests against HSE06 with spin–orbit coupling, r²SCAN's mean masses were 8% off for the electrons of 12 semiconductors and 13% off for the holes of nine, which were mostly too light."}, "notes": ["A carrier's mass is the harmonic mean over directions.", "The distance to the next band is the least at one k-point, among the states within 0.1 eV of the edge.", "Spin–orbit coupling on its heavy atoms can change the masses markedly.", "Coordinates of k are in the reciprocal axes of the conventional cell.", "The remaining notes are on the crystal's structure and ground state.", "The gap in r²SCAN is typically 20 to 30% too narrow, by our tests.", "With spin–orbit coupling a gap in r²SCAN is usually too narrow, so it needn't be nearer the real one than the gap without."], "caution": "The crystal's structure or ground state is in some doubt; see the notes after the results.", "structure": {"cell": {"a": 12.291, "b": 5.989, "c": 6.057, "beta": 120.6}, "sites": [["Au", "4c", 0.1301, 0, 0.7077], ["Ga", "4c", 0.1242, 0.4964, 0.3538], ["Se", "2a", 0, 0.7349, 0], ["Se", "4c", 0.2721, 0.6983, 0.7489], ["S", "2b", 0, 0.3125, 0.5]], "relaxed_in": "r²SCAN", "starting_structure": "a calculated one from the Open Quantum Materials Database"}, "values": {"electron_mass_mₑ": 0.38, "electron_masses_by_direction_mₑ": {"at 6° from the normal to the bc plane": 0.26, "along b": 0.31, "at 6° from c": 1.1}, "electron_density_of_states_mass_mₑ": 0.54, "effective_density_of_conduction_states_at_300_K_per_cm3": 1e+19, "conduction_bottom_at": "Γ", "distance_to_the_next_conduction_band_eV": 0.67, "hole_mass_mₑ": 1.5, "hole_masses_by_direction_mₑ": {"at 18° from [10−1]": 1.0, "at 22° from the normal to the bc plane": 1.4, "along b": 3.3}, "hole_density_of_states_mass_mₑ": 3.5, "effective_density_of_valence_states_at_300_K_per_cm3": 1.6e+20, "valence_top_at": "near k = (0.9, 0.01, −0.28)", "distance_to_the_next_valence_band_eV": 0.15}, "ground_state": {"method": "r²SCAN", "program": "dft", "energy_above_hull_meV_per_atom": 71, "magnetic_order": "none"}, "notes_on_the_results": {"notes": ["The remaining notes are on the crystal's structure and ground state.", "The crystal's relaxation moved far from the starting structure."]}, "run_times": {"this_property": ["r²SCAN single point with band energies, 2 runs (8 atoms, 60 k-points): 9 s (bands at 2 k-points) and 20 s (bands at 86 k-points) on 4 vCPUs (AMD EPYC).", "r²SCAN single point with band energies, 4 runs (8 atoms, 60 k-points): from 14 s to 25 s (both of those: bands at 320 k-points) on 16 vCPUs (AMD EPYC), summing to 76 s.", "BoltzTraP2, band interpolation and Boltzmann transport (8 atoms, 4 bands, 589 irreducible k-points): 7 s on 4 vCPUs (AMD EPYC).", "Together these used 23 vCPU-minutes."]}}